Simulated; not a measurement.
{"formula": "TiAl3", "space_group": "I4/mmm", "property": "dilute substitutional solute", "of": {"solute": "Au"}, "method": {"name": "r²SCAN supercell, relaxed in a fixed cell and corrected for its strain", "program": "dft", "known_error": "In pure non-magnetic metals, plain r²SCAN missed 22 measured heats of solution by 0.13 eV on average and up to 0.5, 32 changes of volume by 0.6 Å³ and up to 3.8, with transition metals' the worst, and 18 bindings with a vacancy by 0.07 eV and up to 0.2, and all three heats at saturation were 0.3 to 0.7 eV too high; no compound was checked."}, "notes": ["One atom of Au took the place of one of Al or Ti in a supercell of 64 atoms that repeats every 10.8 Å, and the atoms were relaxed in the fixed cell. Each of three unlike sites was calculated.", "No site between the atoms was calculated. Each relaxation kept its starting symmetry, so a lower form with less would have been missed. Zero-point motion and the entropy of vibrations are left out.", "An element's sites are numbered in the order in which the structure lists them."], "caution": "The crystal's structure or ground state is in some doubt; see the notes after the results.", "structure": {"cell": {"a": 3.824, "c": 8.562}, "sites": [["Ti", "2a", 0, 0, 0], ["Al", "2b", 0, 0, 0.5], ["Al", "4d", 0, 0.5, 0.25]], "relaxed_in": "r²SCAN", "starting_structure": "a calculated one from the Materials Project"}, "values": {"replaces": "Al", "site": ["Al", "4d", 0, 0.5, 0.25], "heat_of_solution_from_its_element_eV": -0.12, "chemical_potential_of_the_replaced_atom_for_that_heat_from_its_element_eV": -0.31, "heat_of_solution_at_saturation_eV": 0.71, "change_of_volume_Å3_per_solute_atom": 1.8, "strongest_binding_with_a_neighbouring_vacancy_that_is_not_rare_at_that_chemical_potential_eV": 0.41, "that_vacancy_is_of": "Ti"}, "ground_state": {"method": "r²SCAN", "program": "dft", "energy_above_hull_meV_per_atom": 9, "magnetic_order": "none"}, "notes_on_the_results": {"notes": ["Its heat of solution on Al2 is −0.12 eV, counted from fcc Au (space group Fm-3m), so dissolving it gives off heat. That is for the growth of the host that favours the solute most, with a chemical potential, counted from the element at 0 K, of −0.31 eV for Al, in equilibrium with solid TiAl₂ from the Materials Project. It would be −0.03 eV on Ti and 0.58 eV on Al1, in the growth that favours each. So those differences aren't site preferences. In a growth in which the host is poorest in Al, the Au prefers the site of Al2 to that of Ti by 1.02 eV. In a growth in which the host is poorest in Ti, the Au prefers the site of Ti to that of Al2 by 0.23 eV. At saturation the heat on Al2 is 0.71 eV, with chemical potentials, counted from the elements at 0 K, of −0.82 eV for Au and −0.31 eV for Al, in equilibrium with solid AuAl₂ from the Materials Project and solid TiAl₂ from the Materials Project. The higher that is, the less dissolves.", "Relaxing moves the nearest atoms: 8 Al by 0.03 Å inwards on average; 4 Ti by 0.04 Å outwards on average. By the cell's stress and the host's bulk modulus, each atom of Au would swell the crystal by 1.8 Å³, or 12% of a mean atom's volume. No moment was put on the solute.", "Its binding energy with a vacancy of Ti at 2.87 Å is 0.41 eV, so they attract. There the Au, which is on Al2, moves 0.06 Å towards the empty site. With other neighbours it is 0.18 eV for Al2 at 2.70 Å and 0.13 eV for Al1 at 2.87 Å. Each is counted from the solute and the vacancy in cells of their own, with every cell corrected for its strain. A lone vacancy takes 1.84 eV on Ti, 2.25 eV on Al1 and 2.51 eV on Al2, in the growth for which the heat of solution is given. A kind that takes over 0.3 eV more than the cheapest is rare, and its binding doesn't count.", "The remaining notes are on the crystal's structure and ground state.", "The crystal lies 9 meV per atom above another structure of this formula, in space group I4/mmm too but with its atoms arranged differently."]}, "run_times": {"this_property": ["Choice of a supercell: 3 s on 16 vCPUs (AMD EPYC).", "r²SCAN single point, 10 runs: from 6 s (4 atoms, 2,304 k-points) to 3.2 min (63 atoms, 144 k-points) on 4 vCPUs, summing to 12 min.", "r²SCAN single point, 2 runs (144 k-points): 4 s (64 atoms) and 5 s (63 atoms) on one H100 GPU.", "r²SCAN single point, 9 runs: from 25 s (64 atoms, 144 k-points) to 1.9 min (63 atoms, 144 k-points) on 16 vCPUs, summing to 10 min.", "r²SCAN relaxation in a fixed cell, 9 runs (16 k-points): from 59 s (64 atoms, 4 steps) to 2.2 min (64 atoms, 5 steps) on 4 vCPUs, summing to 13 min.", "r²SCAN relaxation in a fixed cell, 9 runs (16 k-points): from 10 s to 22 s (both of those: 64 atoms, 4 steps) on 16 vCPUs, summing to 2.5 min.", "r²SCAN relaxation in a fixed cell (64 atoms, 16 k-points, 4 steps): 4 s on one H100 GPU.", "Together these used 5.1 vCPU-hours and 13 s of an H100.", "Its runs, timed or not, include those on the perfect crystal, but not any shared ones behind its elements' energies and its competing phases."]}}